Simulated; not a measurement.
{"formula": "DyMoO4Cl", "space_group": "C2/m", "property": "point defect", "of": {"defect": "Mn on Mo's site"}, "method": {"name": "r²SCAN supercell at one k-point, searched from several starting structures in PBEsol, corrected for its size, and set against HSE06's band edges", "program": "VASP 6.6.1, with our DFT code for the band edges and the permittivity, and pydefect 0.10.1 for the correction", "known_error": "Twenty-nine levels of Ti to Cu, nearly all in tetrahedral semiconductors, were 0.2 eV from measured ones on average, but both in gaps of over 3.5 eV were 0.8 too high; formation energies were 0.5 eV off for Schottky and Frenkel pairs, nearly all in halides, and a like calculation of neutral oxygen vacancies was 0.8 eV off."}, "notes": ["Charges from +1 to −3 were calculated, in a supercell of 56 atoms whose images lie 9.9 Å apart. There, at one mean-value k-point, away from Γ, VASP relaxed 27 defect structures with PBEsol, and then, with r²SCAN, the best at each charge that the defect held. A relaxation stops, often at its first step in the second functional, once it is predicted to gain under 4 meV more in the first or 8 meV in the second, and that gain is counted. One that runs out of steps may have up to 50 meV left. The size correction (after Kumagai and Oba) uses a static permittivity of 8.2 to 9.9 by axis.", "Aligned by the mean electrostatic potential, HSE06's valence-band top lies 0.52 eV below r²SCAN's, and its conduction-band bottom 0.34 eV above r²SCAN's, whose gap is 2.95 eV with the supercell's settings. The 4f electrons of Dy are held in the core, so any band edge, level or trapping that they would bring is left out. Unless it is said below, a deep level stays put while those edges move, so its depth changes by that edge's shift.", "The competing phases have Dy only as trivalent, so a real phase with another valence could raise the defect's least cost.", "Cl₂ and O₂ are taken as no richer than at 1000 K and 1 bar, and all else is at 0 K.", "The remaining notes are on the crystal's structure and ground state.", "Dy is calculated as trivalent, with its 4f electrons held in the core, so their moment and levels are left out. Its PAW file is pslibrary's, regenerated with an added f projector that was set by agreement with VASP.", "The gap in r²SCAN is usually too narrow, but the 4f levels that are left out, above all Pr's and Tb's, can really lie inside a wide gap, and make the real one narrower still."], "values": {"host_band_gap_eV": 3.8, "stable_charges": [1, 0, -1, -2], "further_charges_may_be_stable": true, "transition_levels": [{"charges": "+1/0", "above_valence_band_eV": 0.76, "below_conduction_band_eV": 3.04}, {"charges": "0/-1", "above_valence_band_eV": 1.61, "below_conduction_band_eV": 2.19}, {"charges": "-1/-2", "above_valence_band_eV": 3.41, "below_conduction_band_eV": 0.39}], "formation_energy_with_fermi_level_at_valence_band_top_eV": {"+1": 2.38, "0": 3.15, "-1": 4.75, "-2": 8.16, "-3": 12.17}, "formation_energy_with_fermi_level_in_mid_gap_eV": 2.85, "growth_for_these_energies": {"favours_the_defect": "most", "chemical_potentials_from_elements_at_0_K_eV": {"Mn": -2.83, "Mo": -3.5}, "in_equilibrium_with": ["Cl₂ gas at 1000 K and 1 bar", "solid Dy₂Mo₃O₁₂ from the Materials Project", "solid DyMn₂O₅ from the Materials Project", "solid Dy₂MoO₆ from the Materials Project"]}, "unpaired_electrons": {"+1": 0, "0": 1, "-1": 2, "-2": 3}, "capture_of_a_carrier": {"charge_before": 0, "captures": "electron", "zero_phonon_line_eV": 2.19, "relaxation_energy_eV": 0.9, "mean_phonon_energy_meV": 76, "huang_rhys_factor": 11.9, "classical_barrier_to_nonradiative_capture_eV": 0.47, "emission_peak_if_radiative_eV": 1.29, "emission_width_at_300_K_eV": 0.65}}, "structure": {"cell": {"a": 10.223, "b": 7.224, "c": 6.82, "beta": 107.25}, "sites": [["Dy", "4i", 0.2229, 0, 0.1105], ["Mo", "4i", 0.3625, 0, 0.7315], ["O", "4i", 0.2953, 0, 0.4654], ["O", "4i", 0.4584, 0, 0.2007], ["O", "8j", 0.1997, 0.3106, 0.1529], ["Cl", "4i", 0.0092, 0, 0.7636]], "relaxed_in": "r²SCAN", "starting_structure": "a calculated one from the Materials Project"}, "ground_state": {"method": "r²SCAN", "program": "our DFT code", "energy_above_hull_meV_per_atom": 0, "magnetic_order_without_4f_moments": "none"}, "notes_on_the_results": {"notes": ["At a charge of +1, it has 4 O at 1.59 to 1.63 Å, where Mo had 4 O at 1.74 to 1.79 Å. At a charge of 0, with one unpaired electron and 82% of the atoms' spin on one Mn, it has 4 O at 1.62 to 1.70 Å, where Mo had 4 O at 1.74 to 1.79 Å. At a charge of −1, with two unpaired electrons and 89% of the atoms' spin on one Mn, it has 4 O at 1.66 to 1.75 Å, where Mo had 4 O at 1.74 to 1.79 Å. At a charge of −2, with three unpaired electrons and 91% of the atoms' spin on one Mn, it has 4 O at 1.74 to 1.81 Å, where Mo had 4 O at 1.74 to 1.79 Å.", "At a charge of 0 the defect can capture an electron from the conduction-band bottom, which frees 2.19 eV. The atoms then move, by 2.7 amu^½ Å in mass-weighted distance, and give 0.90 eV to phonons, so the emission peaks at 1.29 eV. Of that relaxation, 0.39 eV is the correction for the cell's size, mostly for the ions' polarisation beyond it. The motion and its forces are only those within the cell. By the forces that set off that motion, the phonons' mean energy is 76 meV, and so the Huang–Rhys factor is 12. That makes the band 0.61 eV wide at half its height in the cold, and 0.65 eV at 300 K. The two states' parabolas cross 0.47 eV up, which is the classical barrier to capture without light. Any error in HSE06's gap passes into these energies. Stiff modes rule the phonons' mean energy, so the Huang–Rhys factor is a lower bound. This isn't the light of a transition within Mn's own d or f shells, which wasn't calculated. The electron is taken from its band's edge, though by this method it first traps itself in this crystal, by 0.74 eV, which would lower the zero-phonon line by as much. In our tests in GaN, this method's emission peaks were 0.15 to 0.9 eV too low.", "Where Mn has a partly filled d or f shell, its levels are less sure, since r²SCAN misplaces such a shell. At a charge of −3 a state with two unpaired electrons lay lowest in PBEsol, but had some of its charge in a band. So the one that was kept, with four unpaired electrons, may be an excited state, and that charge more stable than it seems.", "The size correction reaches 1.8 eV, so the energy at a charge of −3 is less sure. By this method, the last hole at a charge of +1 is bound hardly more deeply, if at all, than one that traps itself in the perfect crystal, which gains 0.85 eV with its self-interaction avoided. So it may belong or pass to the host, and that charge may not be stable. By this method, the last electron at a charge of −2 is bound hardly more deeply, if at all, than one that traps itself in the perfect crystal, which gains 0.74 eV with its self-interaction avoided. So it may belong or pass to the host, and that charge may not be stable. Only the nearest neighbours are listed, so longer bonds may be left out. In such a compound of Mo, HSE06's gap may be too wide as well as too narrow, and the levels' depths err with it. The edges' error also passes into the formation energies of charged states, and of those with a shallow or localised carrier."]}, "run_times": {"this_property": ["Our DFT code, r²SCAN single point (14 atoms, 48 k-points): 18 s on 4 vCPUs (Intel Xeon).", "Our DFT code, HSE06 single point with band energies (14 atoms, 48 k-points, bands at 5 k-points): 2.0 min on 16 vCPUs (Intel Xeon).", "Our DFT code, r²SCAN single point with band energies (14 atoms, 84 k-points, bands at 4 k-points): 22 s on 4 vCPUs (Intel Xeon).", "Our DFT code, r²SCAN DFPT Γ-point phonons, permittivity and Born charges with their ground state (14 atoms, 48 k-points): 9.4 min on 16 vCPUs (Intel Xeon).", "pydefect, finite-size charge corrections, 31 runs: 2 to 3 s each on 4 vCPUs, summing to 69 s.", "Its runs, timed or not, include those on the perfect crystal, and any on an element, but not those behind its hull of competing phases."]}}